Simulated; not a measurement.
{"formula": "MnZnSn4", "space_group": "I4/mcm", "property": "Mössbauer parameters", "of": {"nucleus": "119Sn"}, "method": {"name": "r²SCAN", "program": "dft", "known_error": "In our tests its isomer shifts missed 27 measured ones by 0.12 mm/s on average, and its splittings were typically a quarter off, and too large for tin(II)."}, "notes": ["The parameters are for atoms at rest. Velocities are for the γ ray of 23.87 keV. The splitting has the sign of eQVzz, for the excited level's tabulated quadrupole moment Q of −132 mb (Stone, IAEA, INDC(NDS)-0833, 2021).", "The hyperfine field rests on the calculated magnetic order, leaves out its orbital and dipolar parts, and isn't given as a value. At Sb in Pd₂MnSb it was 15% too large (Phys. Rev. C 13, OSTI 7362589).", "The isomer shift is against CaSnO₃ or SnO₂, from the density at the nucleus by a straight line that is fitted to the measured shifts of 27 sites. How well it ranks similar crystals hasn't been tested.", "Spin–orbit coupling is left out, which can move the gradients at and beside Sn. In our tests it moved some heavy elements' by next to nothing, and Bi's in Bi₂Se₃ by over half.", "The gradients are those of the magnetic state, whose order, uneven filling of the orbitals or slight distortion can give a site a gradient or an asymmetry that the structure's symmetry forbids.", "Where the asymmetry is near 1, the signs and Vzz's axis say little.", "The remaining notes are on the crystal's structure and ground state.", "r²SCAN puts grey tin, the reference for Sn, about 0.1 eV per atom too far below white tin, the metal (against the real difference in Mehl et al., arXiv:2010.07168). So a metal's formation energy can be about 0.1 eV too high for each Sn atom, as our fit to measured intermetallics also finds, with a wide scatter. That changes its energy above the hull only where elemental Sn is a competing phase.", "r²SCAN can give a metal moments that are too large, or that the real one lacks, and can choose the wrong order."], "structure": {"cell": {"a": 6.902, "c": 11.245}, "sites": [["Mn", "4a", 0, 0, 0.25], ["Zn", "4c", 0, 0, 0], ["Sn", "16l", 0.157, 0.657, 0.1358]], "relaxed_in": "r²SCAN", "starting_structure": "a calculated one from the Alexandria database"}, "values": {"sites": {"Sn": {"isomer_shift_mm_per_s": 2.46, "quadrupole_splitting_mm_per_s": -0.73, "Vzz_1e21_V_per_m2": 7.97, "asymmetry": 0.83, "Vzz_axis": "at 90° to its shortest bond (to Mn)", "contact_hyperfine_field_T": null}}}, "ground_state": {"method": "r²SCAN", "program": "dft", "energy_above_hull_meV_per_atom": 138, "magnetic_order": "antiferromagnetic"}, "notes_on_the_results": {"notes": ["At Sn the calculation gives a contact hyperfine field of zero.", "By Löwdin's projections, Sn's valence shell holds 1.62 s and 2.71 p electrons, of which the p orbital along the axis of Vzz holds 0.82 electrons, and the two across it 0.95 each on average. These counts move charge from anions to cations, so they compare only between sites with like neighbours, and to about 0.03 electron. In our tests an imbalance of under 0.2 electron followed the gradient poorly. In a few test crystals an s electron was worth about +3.6 mm/s of shift, and a p electron −0.4."]}, "run_times": {"this_property": ["r²SCAN single point with electric field gradients, 2 runs (12 atoms, spin-polarised): 50 s (7×7×7 k-mesh) and 85 s (9×9×9 k-mesh) on 16 vCPUs (Intel Xeon).", "r²SCAN single point (12 atoms, 300 k-points, spin-polarised): 42 s on 16 vCPUs (Intel Xeon).", "Together these used 47 vCPU-minutes."]}}